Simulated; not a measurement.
{"formula": "CrHf3Se8", "space_group": "R-3m", "property": "electric field gradients and quadrupole couplings", "method": {"name": "r²SCAN+rVV10", "program": "dft", "known_error": "In our tests on 74 crystals, none a known magnet or with a U, 83 quadrupole couplings lay typically 10% from the measured ones, but small ones can be far off, and in four salts with nearly degenerate d orbitals Fe's Mössbauer splittings were mostly 1.6 to 3 times too large."}, "notes": ["The gradients are for atoms at rest. Vzz is the tensor's principal value of largest size. A coupling is the size of eQVzz/h, for the isotope's tabulated quadrupole moment Q (Stone, IAEA, INDC(NDS)-0833, 2021). A site's number counts its element's sites in the structure's order.", "Spin–orbit coupling is left out, which can move the gradients at and beside Hf. In our tests it moved some heavy elements' by next to nothing, and Bi's in Bi₂Se₃ by over half.", "The gradients are those of the magnetic state, whose order, uneven filling of the orbitals or slight distortion can give a site a gradient or an asymmetry that the structure's symmetry forbids. Where it makes a site's atoms differ, the largest is given. An NQR line leaves out the hyperfine field of that order, which would split it.", "The remaining notes are on the crystal's structure and ground state.", "Without a U, r²SCAN+rVV10 can turn an insulating sulfide or selenide with moments into a metal, as r²SCAN did GaV₄S₈ in our tests, though most such metals had no gap in HSE06 either.", "r²SCAN+rVV10 can give a metal moments that are too large, or that the real one lacks, and can choose the wrong order."], "caution": "Some of these results are doubtful; see the notes after them.", "values": {"sites": {"Cr": {"Vzz_1e21_V_per_m2": -2.24, "asymmetry": 0.0, "Vzz_axis": "along c", "isotope": "53Cr", "quadrupole_coupling_size_MHz": 8.14, "highest_NQR_line_MHz": 4.07}, "Hf": {"Vzz_1e21_V_per_m2": -5.36, "asymmetry": 0.74, "isotope": "177Hf", "quadrupole_coupling_size_MHz": 437, "highest_NQR_line_MHz": 88.1}, "Se1": {"Vzz_1e21_V_per_m2": null}, "Se2": {"Vzz_1e21_V_per_m2": 8.96, "asymmetry": 0.24}}}, "structure": {"cell": {"a": 7.361, "c": 18.88}, "sites": [["Cr", "3a", 0, 0, 0], ["Hf", "9e", 0.5, 0, 0], ["Se", "6c", 0, 0, 0.2487], ["Se", "18h", 0.1612, 0.8388, 0.0815]], "relaxed_in": "r²SCAN+rVV10", "starting_structure": "a calculated one from the Alexandria database"}, "ground_state": {"method": "r²SCAN+rVV10", "program": "dft", "energy_above_hull_meV_per_atom": 50, "magnetic_order": "antiferromagnetic", "kind_of_order_is_decided_in_this_method": false}, "notes_on_the_results": {"notes": ["In 10²¹ V/m², Vzz comes out as −1.42 (asymmetry 0.01) at Se1. That isn't given as a value, since it changes much with the k-points.", "By Löwdin's projections, Cr's d orbitals hold 4.75 electrons, and dxy + dx²−y² − (dxz + dyz)/2 − dz² is −0.03, with z along the axis of Vzz. These counts move charge from anions to cations, so they compare only between sites with like neighbours, and to about 0.03 electron. A positive imbalance makes Vzz more positive, but uneven p orbitals, which aren't counted, often outweigh it.", "At Hf and Se2, a coarser mesh of k-points may change the gradient by up to a quarter, or by 0.04 × 10²¹ V/m² where it is small.", "The remaining notes are on the crystal's structure and ground state.", "The crystal's relaxation began in space group C2/m with 12 atoms in the primitive cell, and ended within 0.03 Å of the higher symmetry of space group R-3m.", "The magnetic order is undecided, since the lowest states are too close to rank with confidence.", "The ground state's Fermi level lies about 0.5 eV below a gap of about 0.7 eV, with 2 holes between them for every 24 atoms."]}, "run_times": {"this_property": ["r²SCAN+rVV10 single point with electric field gradients, 2 runs (24 atoms, spin-polarised): 1.9 min (192 k-points) and 4.2 min (375 k-points) on 16 vCPUs (AMD EPYC).", "r²SCAN+rVV10 single point (24 atoms, 200 k-points, spin-polarised): 2.7 min on 16 vCPUs (AMD EPYC).", "Together these used 2.4 vCPU-hours."]}}